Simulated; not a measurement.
{"step": "CH2CC* → CH2C* + C*", "face": "β-Mo₂N(001)", "about": "Part of a network of reactions for the thermal atomic layer deposition of Mo2N on itself. The slab was cut from the crystal at rev-vdW-DF2's lattice (a = 4.244, c = 7.987 Å), and is 10.3 Å thick, with its lowest 67% of atoms held and Mo and N outermost. In rev-vdW-DF2 it had the lowest surface energy of 12 endings with the film's own formula, of 8 low-index faces that aren't polar, each in its smallest cell. In rev-vdW-DF2's tests of this slab with Cl, CO and an adatom, a finer k-mesh than the energies' moved an energy of adsorption by up to 0.03 eV (1.3%), a wider cell (where the site was the same) by 0.01 eV (0.4%), and more held layers by 0.01 eV (0.6%), where the percentages are of those energies' mean size. In rev-vdW-DF2 3.5% of the bulk crystal's phonon modes are imaginary, down to 125i cm⁻¹, so it may distort, though this slab didn't. By that functional's static energies this ending would take up more N wherever the film is stable, so a lone fragment here binds to a face that would probably be partly covered. Vibrations are taken on a rigid slab, so by the reduced mass the stretch of a bond to one of its N, other than H's, can be a quarter or more too low. The film is taken to be this form of the crystal, though it may grow in another, or be amorphous.", "method": "Plane-wave PAW DFT in our DFT code. rev-vdW-DF2 made the structures and vibrations, from starts that learned potentials proposed, and r²SCAN+rVV10, optB88-vdW and RPBE are single points on those structures. optB88-vdW is close kin to rev-vdW-DF2, so their agreement shows little, and RPBE has no dispersion, so it binds large fragments too weakly. A star marks what is adsorbed. Each fragment is alone in its cell on a clean face, where a film that grows is crowded and rough. Energies are electronic, with no zero-point energy unless they say so. The slab is Mo72N36, with its lowest 72 atoms held, in a cell of 1.08 nm² by 27.5 Å, with a dipole correction. Its k-mesh is 2×2 shifted for structures and 3×3 shifted for energies, which are extrapolated from a Gaussian smearing of 0.2 eV. Each energy had a search for lower electronic states. rev-vdW-DF2's also tested for a magnet, and the other methods have spin only where it found one. Wavenumbers are with the slab held still, so by the reduced mass the stretch of a bond to one of its atoms is too low, by up to about half where that atom is much the lighter. Reactants and products are each at their lowest found, and apart, from runs that aren't among those timed here. Atoms count as bonded within 1.22 times the sum of their covalent radii plus 0.1 Å, and hollows of different stacking aren't told apart.", "search": "The learned potential PET-MAD began 18 scans and 40 guesses with the bonds half made, and refined the lowest, which it also tried at 24 other places. Another learned potential climbed from 32 copies of the lowest tops. DFT tried 2 of the lowest paths, and a lower one may exist. Moves between sites and conformers are taken to be faster than the step. One calculator jumped between all these structures, which is the likely cause of any warning on its trajectory's energy.", "known_errors": ["Against 15 barriers of small molecules on Ru, Rh, Ir and NiAl, derived from measurements (three are those of functionals that match molecular beams, one of them RPBE), the mean absolute error was 0.41 eV (46% of the mean size) in rev-vdW-DF2, 0.50 (55%) in r²SCAN+rVV10, 0.35 (39%) in optB88-vdW and 0.16 (18%) in RPBE. On average rev-vdW-DF2 put the 7 from the gas 0.56 eV (77%) too low, the 5 splittings on the surface 0.29 eV (31%) too low and the 3 recombinations 0.28 eV (22%) too high. In rev-vdW-DF2, 29 differences between them of over 0.2 eV (0.87 on average) were 58% off, and 86% had the right sign. So rev-vdW-DF2 missed our pass mark (0.2 eV and 25%, with differences under 50% off and 85% right in sign). RPBE met it. Trends between faces are barely tested. No measured case had a halogen, a precursor or a large ligand, or was on Mo or a silicide.", "A random 162 steps were searched again on PET-MAD alone, about three times as hard and from another seed. In rev-vdW-DF2 its top was over 0.1 eV lower (about 14% of a typical barrier) in 24, and that much higher in 11. Only 10 of the lower ones were converged saddles that lead to the products, and those were at most 0.5 eV lower.", "As a test of the program alone, VASP made r²SCAN+rVV10 single points on the same structures for 1099 steps of smaller fragments without spin. Its barriers differed from our DFT code's by a mean 0.004 eV (0.6% of their mean size), and by at most 0.03."], "outcome": "The top is a saddle that was converged on DFT's forces, with a negative curvature along its mode. DFT relaxations from its two sides gave the structures before and after it. Those could stop at 0.05 eV/Å, so either may be a shelf and no true minimum.", "top_above_the_reactants_eV": {"rev-vdW-DF2": 1.71, "r²SCAN+rVV10": 1.85, "optB88-vdW": 1.69, "RPBE": 1.57, "range": "0.28 eV, 16% of their mean size (0.16 eV without RPBE)"}, "reaction_energy_eV": {"rev-vdW-DF2": -0.71, "r²SCAN+rVV10": -0.67, "optB88-vdW": -0.64, "RPBE": -0.61, "range": "0.10 eV, 15% of their mean size (0.07 eV without RPBE)", "signs": "agree"}, "rates": {"about": "By transition-state theory, at kT/h over the highest in free energy of the top and the two sides, with no tunnelling, diffusion or count of equivalent paths. Where two fragments meet, a constant is per site, and is to be multiplied by both coverages. The adsorbate's atoms vibrate harmonically on a rigid slab, with imaginary modes and those under 50 cm⁻¹ raised to that, which understates the entropy of what is loosely bound.", "°C": [200, 300, 400], "forward": {"rev-vdW-DF2_zero_point_change_to_the_top_eV": -0.1, "rev-vdW-DF2_prefactor_over_the_top_at_300_°C_per_s": "5.4e+13", "log10_rate_constant_per_s": {"rev-vdW-DF2": [-3.6, -0.5, 1.7], "r²SCAN+rVV10": [-5.1, -1.7, 0.7], "optB88-vdW": [-3.3, -0.3, 1.9], "RPBE": [-2.1, 0.8, 2.8], "range": [3.0, 2.5, 2.1], "range_without_RPBE": [1.8, 1.4, 1.2]}}, "backward": {"rev-vdW-DF2_zero_point_change_to_the_top_eV": -0.04, "rev-vdW-DF2_prefactor_over_the_top_at_300_°C_per_s": "4.6e+13", "log10_rate_constant_per_s": {"rev-vdW-DF2": [-11.8, -7.3, -4.1], "r²SCAN+rVV10": [-12.8, -8.1, -4.8], "optB88-vdW": [-10.8, -6.5, -3.4], "RPBE": [-9.2, -5.1, -2.3], "range": [3.6, 3.0, 2.5], "range_without_RPBE": [2.0, 1.6, 1.4]}}}, "in_rev-vdW-DF2": {"apart": {"CH2CC*": "C to 4 Mo; C to 2 Mo; C to 1 Mo", "C*": "C to 5 Mo", "CH2C*": "C to 4 Mo; C to 1 Mo"}, "along_the_path": {"before": {"eV_against_the_top_on_the_structures_mesh": -1.06, "parting_C1–C2_Å": 1.4, "bonded": "C to 4 Mo; C to 1 Mo"}, "top": {"eV_against_the_top_on_the_structures_mesh": 0.0, "parting_C1–C2_Å": 2.05, "bonded": "C to 5 Mo; C to 1 Mo"}, "after": {"eV_against_the_top_on_the_structures_mesh": -2.37, "parting_C1–C2_Å": 4.22, "bonded": "C to 5 Mo; C to 4 Mo; C to 1 Mo"}}, "at_the_top": {"bonds_to_the_slab_Å": {"C1–Mo(s)": [2.12, 2.12, 2.12, 2.15, 2.4], "C2–Mo(s)": [1.99]}, "own_bonds_Å": {"C2–C3": 1.32, "C3–H4": 1.09, "C3–H5": 1.09}, "bader_charge_e": -1.47, "bader_charges_e": {"C1": -1.15, "C2": -0.39, "C3": -0.05, "H4": 0.06, "H5": 0.06}, "work_function_eV": {"clean": 4.15, "with_it": 4.05}, "d_band_centre_of_the_bonded_atoms_when_clean_eV": -0.33, "largest_move_of_a_slab_atom_Å": 0.18, "wavenumbers_cm-1": "335i 71 130 340 361 406 430 525 538 787 881 1315 1595 3012 3086", "structure_Å": "C1 0.00 0.00 0.29; C2 -1.06 -1.03 1.71; C3 -0.76 -0.71 2.96; H4 -1.29 -1.22 3.77; H5 -0.01 0.04 3.24; Mo(s) 0.03 0.03 -2.11; Mo(s) -1.50 -1.48 -0.17; Mo(s) 1.46 1.45 -0.22; Mo(s) -1.43 1.47 -0.26; Mo(s) 1.45 -1.45 -0.26"}}, "doubts": ["Some of these results are doubtful; see the notes after them."], "notes_on_the_results": {"doubts": ["CH2CC* had the program's warning on its electronic state: density in vacuum."]}, "run_times": ["a search for a fragment's poses with the learned potential PET-MAD (113 atoms): 601 s on 16 vCPUs (AMD EPYC).", "a search for a step's saddles with the learned potential PET-MAD (113 atoms): 2,654 s on 16 vCPUs (Intel Xeon).", "rev-vdW-DF2 search for a saddle and its ends in our DFT code, with the learned potential PET-MAD choosing the steps (113 atoms): 1,771 s on 16 vCPUs (AMD EPYC).", "rev-vdW-DF2 relaxation of a slab in our DFT code (108 atoms): 56 s on 16 vCPUs (AMD EPYC).", "rev-vdW-DF2 single point on a slab in our DFT code, with a search for lower electronic states, 3 runs (108 to 113 atoms): 31 to 1,487 s each on 16 vCPUs (AMD EPYC, Intel Xeon).", "r²SCAN+rVV10 single point on a slab in our DFT code, with a search for lower electronic states, 2 runs (108 to 113 atoms): 227 to 482 s each on 16 vCPUs (AMD EPYC, Intel Xeon).", "optB88-vdW single point on a slab in our DFT code, with a search for lower electronic states, 2 runs (108 to 113 atoms): 95 to 209 s each on 16 vCPUs (AMD EPYC, Intel Xeon).", "RPBE single point on a slab in our DFT code, with a search for lower electronic states, 2 runs (108 to 113 atoms): 60 to 122 s each on 16 vCPUs (Intel Xeon).", "searches for saddles and their ends with a learned potential, and not DFT (113 atoms): 29 s on one shared H100.", "rev-vdW-DF2 force constants of an adsorbate by finite differences in our DFT code (113 atoms): 633 s on 16 vCPUs (AMD EPYC)."]}